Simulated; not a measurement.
{"formula": "ScMg2Pd3", "space_group": "P4/mmm", "property": "relaxed structure and formation energy", "method": {"name": "r²SCAN", "program": "dft", "known_error": "On alloys and other crystals with few anions or none in our tests, it missed measured formation enthalpies by 0.05 eV per atom and volumes by 1.5% on average. Its competing phases and elements may have used any of our builds. Put on one zero, their energies agreed within 0.13 meV per atom in nine of ten, but about one magnetic run in fifty ended in another state."}, "notes": ["A learned potential took the relaxation's first steps, and DFT finished it. No distortion of lower symmetry was looked for, except any that an order of spins or orbitals brings, so the crystal may be unstable against one.", "The hull is built from a list of measured and predicted phases of these elements, in the same method. Most of those were relaxed by a learned potential and then loosely by DFT, which in a few left the potential's cell as it was.", "In our tests the cohesive energies of 22 transition metals missed by 0.4 eV per atom on average, and a compound carries its elements' errors in proportion.", "The states at the Fermi level are averaged over about 0.1 eV.", "A label such as Pd1 counts that element's sites, in the structure's order.", "The formation energy is relative to hcp Sc (ferromagnetic in r²SCAN, unlike the real metal; the moments lower that metal by about 40 meV per Sc atom), hcp Mg and fcc Pd (ferromagnetic in r²SCAN, unlike the real metal; the moments lower that metal by about 10 meV per Pd atom)."], "values": {"formation_energy_eV_per_atom": -0.792, "energy_above_hull_meV_per_atom": 3, "cohesive_energy_eV_per_atom": 4.08, "band_gap_eV": 0.0, "states_at_fermi_level_per_eV_per_atom": 0.46, "unenhanced_sommerfeld_coefficient_mJ_per_K2_per_mol_of_atoms": 1.09, "density_g_per_cm3": 6.93, "volume_Å3_per_atom": 16.49, "magnetic_order": "none", "dimensions_of_bonding": 3, "is_polar": false, "nearest_neighbours_Å": {"Mg–Pd": 2.75, "Sc–Pd": 2.8}, "neighbours": {"Sc": "8 Pd at 2.80 Å, 2 Mg at 3.16 Å and 4 Sc at 3.26 Å", "Mg": "8 Pd (4 at 2.75 and 4 at 2.79 Å), 5 Mg (1 at 3.00 and 4 at 3.26 Å) and 1 Sc at 3.16 Å", "Pd1": "8 Mg at 2.75 Å and 2 Pd at 3.08 Å", "Pd2": "4 Mg at 2.79 Å, 4 Sc at 2.80 Å and 6 Pd (1 at 3.08, 1 at 3.16 and 4 at 3.26 Å)"}, "lowest_mixture_of_other_formulas": [{"formula": "ScMg3Pd4", "space_group": "P4/mmm", "share_of_atoms": 0.667, "formation_energy_eV_per_atom": -0.777, "structure_is_from": "Alexandria"}, {"formula": "ScMgPd2", "space_group": "Fm-3m", "share_of_atoms": 0.333, "formation_energy_eV_per_atom": -0.831, "structure_is_from": "the Materials Project"}], "energy_above_that_mixture_meV_per_atom": 3}, "structure": {"cell": {"a": 3.259, "c": 9.32}, "sites": [["Sc", "1a", 0, 0, 0], ["Mg", "2g", 0, 0, 0.339], ["Pd", "1d", 0.5, 0.5, 0.5], ["Pd", "2h", 0.5, 0.5, 0.1698]], "relaxed_in": "r²SCAN", "before_relaxation": {"source": "a calculated one from the Alexandria database", "space_group": "P4/mmm", "cell": {"a": 3.249, "c": 9.593}, "sites": [["Sc", "1a", 0, 0, 0], ["Mg", "2g", 0, 0, 0.3384], ["Pd", "1d", 0.5, 0.5, 0.5], ["Pd", "2h", 0.5, 0.5, 0.1689]]}}, "notes_on_the_results": {"notes": ["Another structure of this formula, one from Alexandria in space group Cmmm, lies 3 meV per atom below the crystal, which counts as a tie, and has nearly the same volume.", "No lower state came from starting with parallel or opposed spins."]}, "run_times": {"relaxation_and_ground_state": ["The learned potential PET-MAD, first guess at the structure, which DFT may not use (6 atoms): 9 s on 4 vCPUs (AMD EPYC).", "r²SCAN single point, 12 runs: from 7 s (6 atoms, 324 k-points, light settings) to 28 s (12 atoms, 200 k-points, spin-polarised, light settings) on 4 vCPUs, summing to 2.7 min.", "r²SCAN relaxation (6 atoms, 384 k-points, 8 steps): 18 s on 4 vCPUs (Intel Xeon).", "r²SCAN relaxation (6 atoms, 864 k-points, 4 steps): 8 s on 16 vCPUs (AMD EPYC).", "r²SCAN single point with band energies (6 atoms, 432 k-points, bands at 205 k-points): 21 s on 4 vCPUs (AMD EPYC).", "Together these used 16 vCPU-minutes."]}}